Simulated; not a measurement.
{"formula": "FrFeBr4", "space_group": "P2_1/c", "property": "Bader charges", "method": {"name": "r²SCAN+U+rVV10 (U = 2.5 eV on Fe), with Bader's analysis of the density", "program": "our DFT code", "known_error": "In our tests on over 100 crystals, our DFT code's and VASP's mean charges of an element differed by 0.01 e in the median, and by about 0.3 e at most, in perchlorates, where our DFT code's match a calculation with all the electrons."}, "notes": ["A Bader charge is not an oxidation state: in a salt it's usually smaller, and in an alloy it also counts how the atoms share the space.", "Our own script averages the atoms' charges, and gives any maximum of the density on a bond between two like atoms of a non-metal or metalloid to those atoms.", "The values leave out spin–orbit coupling.", "The remaining notes are on the crystal's structure and ground state.", "Nearly all the compounds of Fr from which the hull is built are copies of like elements' compounds, so a missing competing phase is likelier than usual.", "In our tests on five chlorides and bromides, the gap in r²SCAN with a U was up to 1.5 eV too narrow.", "r²SCAN+U+rVV10 can choose the wrong magnetic order, or give one to a crystal that really has none."], "structure": {"cell": {"a": 6.641, "b": 17.277, "c": 7.722, "beta": 105.06}, "sites": [["Fr", "4e", 0.1896, 0.1351, 0.2853], ["Fe", "4e", 0.1906, 0.6266, 0.7974], ["Br", "4e", 0.1737, 0.1489, 0.7867], ["Br", "4e", 0.2811, 0.5557, 0.5701], ["Br", "4e", 0.2694, 0.5532, 0.0647], ["Br", "4e", 0.3593, 0.7469, 0.8535]], "relaxed_in": "r²SCAN+U+rVV10 (U = 2.5 eV on Fe)", "starting_structure": "a guess, made by putting other elements into another crystal's structure, with its cell estimated from like compounds, by learned potentials and a fit to DFT's volumes"}, "values": {"mean_charges_e": {"Fr": 0.87, "Fe": 1.41, "Br": -0.57}, "mean_basin_volumes_Å3": {"Fr": 43.1, "Fe": 12.4, "Br": 39.4}}, "ground_state": {"method": "r²SCAN+U+rVV10", "program": "our DFT code", "energy_above_hull_meV_per_atom": 0, "magnetic_order": "antiferromagnetic"}, "run_times": {"this_property": ["Our DFT code, r²SCAN+U+rVV10 single point with Bader charges (48 atoms, 40 k-points, spin-polarised): 7.0 min on 32 vCPUs (Intel Xeon)."]}}